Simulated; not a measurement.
{"formula": "Ra2PuS6", "space_group": "P4_2/nmc", "property": "electric field gradients and quadrupole couplings", "method": {"name": "r²SCAN+rVV10", "program": "dft", "known_error": "In our tests on 74 crystals, none a known magnet or with a U, 83 quadrupole couplings lay typically 10% from the measured ones, but small ones can be far off, and in four salts with nearly degenerate d orbitals Fe's Mössbauer splittings were mostly 1.6 to 3 times too large."}, "notes": ["The gradients are for atoms at rest. Vzz is the tensor's principal value of largest size. A coupling is the size of eQVzz/h, for the isotope's tabulated quadrupole moment Q (Stone, IAEA, INDC(NDS)-0833, 2021). A site's number counts its element's sites in the structure's order.", "Spin–orbit coupling is left out, which can move the gradients at and beside Pu. In our tests it moved some heavy elements' by next to nothing, and Bi's in Bi₂Se₃ by over half.", "We haven't compared a gradient at Ra with measurement, so the known error doesn't cover it.", "The gradients are those of the magnetic state, whose order, uneven filling of the orbitals or slight distortion can give a site a gradient or an asymmetry that the structure's symmetry forbids. Where it makes a site's atoms differ, the largest is given. An NQR line leaves out the hyperfine field of that order, which would split it.", "The remaining notes are on the crystal's structure and ground state.", "Nearly all the compounds of Ra from which the hull is built are copies of like elements' compounds, so a missing competing phase is likelier than usual.", "A partly filled 5f shell has several states in r²SCAN, and a calculation can end in one that is up to 0.1 eV per atom above the lowest, with another gap and another ranking of the magnetic orders.", "r²SCAN puts the filled 5f levels of plutonium too high and the empty ones too low, so the real gap may be much wider than r²SCAN's.", "With spin–orbit coupling a gap in r²SCAN+rVV10 is usually too narrow, so it needn't be nearer the real one than the gap without.", "r²SCAN+rVV10 can choose the wrong magnetic order, or give one to a crystal that really has none."], "caution": "Some of these results are doubtful; see the notes after them.", "values": {"sites": {"Ra": {"Vzz_1e21_V_per_m2": 15.0, "asymmetry": 0.31}, "Pu": {"Vzz_1e21_V_per_m2": null}, "S1": {"Vzz_1e21_V_per_m2": 1.85, "asymmetry": 0.97, "Vzz_axis": "at right angles to c", "isotope": "33S", "quadrupole_coupling_size_MHz": 3.11, "highest_NQR_line_MHz": 1.78}, "S2": {"Vzz_1e21_V_per_m2": 25.0, "asymmetry": 0.24, "Vzz_axis": "towards a neighbouring S", "isotope": "33S", "quadrupole_coupling_size_MHz": 41.9, "highest_NQR_line_MHz": 21.2}}}, "structure": {"origin_choice": 2, "cell": {"a": 5.511, "c": 15.95}, "sites": [["Ra", "4c", 0.75, 0.25, 0.1171], ["Pu", "2a", 0.75, 0.25, 0.75], ["S", "4d", 0.25, 0.25, 0.2302], ["S", "8g", 0.25, 0.5627, 0.4143]], "relaxed_in": "r²SCAN+rVV10", "starting_structure": "a guess, made by putting other elements into another crystal's structure, with its cell estimated from like compounds, by learned potentials and a fit to DFT's volumes"}, "ground_state": {"method": "r²SCAN+rVV10", "program": "dft", "energy_above_hull_meV_per_atom": 0, "magnetic_order": "antiferromagnetic", "kind_of_order_is_decided_in_this_method": false}, "notes_on_the_results": {"notes": ["In 10²¹ V/m², Vzz comes out as −10.0 (asymmetry 0.39) at Pu. That isn't given as a value, since the f shell may be partly filled, and this calculation can't be relied on for which of its orbitals are filled.", "By Löwdin's projections, S1's p orbital along the axis of Vzz holds 1.49 electrons, and the two across it 1.57 each on average; S2's p orbital along the axis of Vzz holds 1.05 electrons, and the two across it 1.66 each on average. These counts move charge from anions to cations, so they compare only between sites with like neighbours, and to about 0.03 electron. In our tests such counts followed large changes of a gradient, but not always those of about 10%.", "Where the asymmetry is near 1, Vzz's sign and axis say little.", "The remaining notes are on the crystal's structure and ground state.", "The ground state's moments on plutonium are the spins alone, without the orbital moments that spin–orbit coupling brings. The real moments on plutonium, and their order, may be quite different, or they may vanish.", "The magnetic order is undecided, since the lowest states are too close to rank with confidence.", "A distortion to a lower symmetry strains the crystal by up to 0.7% and shifts atoms by up to 0.03 Å, which is averaged out in the structure that is given."]}, "run_times": {"this_property": ["r²SCAN+rVV10 single point with electric field gradients (36 atoms, 48 k-points, spin-polarised): 4.6 min on 16 vCPUs (Intel Xeon).", "r²SCAN+rVV10 single point (36 atoms, 48 k-points, spin-polarised): 7.7 min on 16 vCPUs (Intel Xeon).", "Together these used 3.3 vCPU-hours."]}}